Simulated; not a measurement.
{"material": "amorphous La₄₁Hf₂₄Nb₁₈Ti₁₇ oxide", "family": "optical oxide films and glasses", "design": {"base": "La", "second": "Hf", "second_percent": 24, "third": "Ti", "third_percent": 17, "fourth": "Nb", "fourth_percent": 18}, "nominal_atomic_percent": {"Hf": 8.32, "La": 14.21, "Nb": 6.24, "O": 65.34, "Ti": 5.89}, "method": "One cell of this glass, which learned potentials quenched from the melt and DFT then relaxed. One cell's values scatter about the glass's. Springs kept the hot anions from pairing. So fast a quench leaves more disorder than a real glass has, and the composition may really crystallise or unmix. VASP then calculated the cells in r²SCAN+rVV10 at one k-point, without spin. A cell counts as relaxed if no force is over 0.15 eV/Å. A learned potential proposes how the ions follow a strain or a field, and directions in which it slides are pinned. That can leave one cell's modulus a fifth too high. The moduli are Voigt's averages, an upper bound. Neighbours are counted within 1.32 times the cation's usual distance to its three nearest anions, and their means are over the cations. The mean bond length averages each kind of bond's median. The formation energy is from the elements' crystals and molecules, whose runs had their own cutoff and k-meshes, with no correction. The electrons' responses are plain r²SCAN's. The spectrum is of independent electrons on a finer mesh, with the empty bands raised by HSE06's shift. Tauc's line is fitted where α is 30,000 to 200,000 per cm, and no gap is given where it ends well below the cells' lowest transitions. The index is at 633 nm, from ε∞ in a finite field, with that spectrum's dispersion.", "check_against_measurements": {"summary": "Against measurements on dense films and bulk glasses of oxides and oxynitrides, this method's mean error, and its root-mean-square error in a change, were: density 1% low and 5% (45 cases); Young's modulus 18% low and 21% (29 cases); index 1% high and 3% (34 cases); dielectric constant κ 3% low and 37% (76 cases); Tauc gap 13% low and 23% (31 cases, and 1 with no value). Over amorphous materials of all sorts, they were 1% high and 2% for 50 bond lengths, and 1% high and 13% for 53 coordination numbers. No formation energy or thermal conductivity was compared.", "properties": {"density": {"bar": "met", "least_change_taken_as_resolved": "12%"}, "Young's modulus": {"bar": "missed, with an error in a change of 21% (23% among films), against a bar of 11% and 64% for predicting no change", "least_change_taken_as_resolved": "26%"}, "refractive index": {"bar": "missed, with an error in a change of 4.1% among films, against a bar of 3.5% and 19% for predicting no change", "least_change_taken_as_resolved": "7%"}, "dielectric constant κ": {"bar": "missed, with an error in a change of 37% (45% among films), against a bar of 15% and 90% for predicting no change", "least_change_taken_as_resolved": "57%"}, "Tauc gap": {"bar": "missed, with an error in a change of 23%, against a bar of 9% and 39% for predicting no change", "least_change_taken_as_resolved": "26%"}, "mean bond length": {"bar": "missed, with an error in a change of 2.7% among films, against a bar of 2% and 22% for predicting no change", "least_change_taken_as_resolved": "4%"}, "mean coordination number": {"bar": "missed, with an error in a change of 13% (15% among films), against a bar of 10% and 69% for predicting no change", "least_change_taken_as_resolved": "17%"}}}, "known_limit": "In the comparison with measurements, five of nine films with much La or Zr had a calculated κ of 1.6 to 1.8 times the measured one, though two of LaLuO₃ had a third too little. So a rise in κ that comes from adding either may not be real.", "atoms_in_the_cell": {"Hf": 9, "La": 14, "Nb": 6, "O": 66, "Ti": 6}, "density_g_per_cm3": 6.51, "youngs_modulus_gpa": 108.408, "mean_coordination": 6.457, "mean_bond_length_angstrom": 2.242, "formation_energy_ev_per_atom": -3.559, "static_dielectric_constant": 26.993, "refractive_index": 2.156, "tauc_gap_ev": 4.479, "bulk_modulus_gpa": 98.281, "shear_modulus_gpa": 41.184, "electronic_dielectric_constant": 4.471, "hse06_gap_between_levels_at_gamma_ev": 4.248, "failures": [], "structure_from_the_learned_potential": {"cubic_cell_side_angstrom": 11.218, "positions_angstrom": {"Hf": [[1.408, 8.618, 7.525], [3.601, 1.894, 4.927], [1.108, 4.597, 4.17], [8.339, 3.544, 8.944], [9.318, 8.4, 6.084], [0.595, 10.525, 4.771], [9.472, 0.057, 7.741], [0.03, 2.044, 10.407], [5.368, 1.983, 0.313]], "La": [[4.846, 5.033, 2.525], [4.674, 10.17, 2.561], [6.676, 10.259, 10.05], [2.165, 4.969, 9.845], [5.343, 2.097, 7.965], [10.353, 8.22, 10.0], [8.926, 9.989, 2.528], [2.132, 7.552, 3.649], [1.122, 2.307, 7.066], [3.584, 5.334, 6.515], [2.701, 11.061, 9.91], [8.734, 6.04, 3.728], [2.334, 2.597, 1.72], [10.016, 2.065, 4.134]], "Nb": [[6.953, 3.583, 5.394], [6.559, 11.022, 5.395], [3.248, 7.937, 11.209], [4.529, 9.057, 7.198], [6.935, 7.478, 1.085], [10.661, 4.921, 1.243]], "O": [[4.013, 2.782, 3.148], [4.375, 4.401, 8.708], [4.819, 0.324, 4.52], [5.867, 6.713, 6.8], [7.05, 5.414, 9.194], [10.722, 9.521, 7.092], [3.333, 1.729, 7.01], [8.938, 10.182, 9.319], [2.473, 5.086, 2.679], [10.205, 9.114, 4.376], [6.9, 10.282, 3.692], [9.038, 4.202, 1.74], [8.659, 7.562, 1.716], [7.251, 1.567, 5.297], [7.157, 0.987, 0.259], [9.993, 4.414, 8.19], [5.976, 8.722, 8.346], [7.385, 7.834, 10.318], [1.799, 0.989, 4.74], [5.154, 8.983, 5.384], [3.281, 7.599, 7.469], [9.959, 6.468, 5.791], [8.185, 10.261, 6.311], [1.072, 9.412, 9.301], [0.683, 3.812, 0.238], [4.209, 9.233, 10.22], [6.264, 7.139, 2.839], [1.623, 7.079, 10.908], [6.52, 3.033, 1.71], [7.3, 3.866, 7.14], [8.549, 3.789, 4.426], [9.314, 2.808, 10.665], [10.701, 9.436, 0.956], [8.253, 1.662, 8.208], [4.138, 6.366, 10.417], [1.45, 6.17, 5.393], [4.914, 0.853, 9.842], [4.187, 6.588, 4.521], [5.621, 10.967, 7.092], [10.967, 1.023, 8.741], [4.189, 3.728, 0.22], [8.654, 7.576, 7.931], [11.062, 5.94, 2.817], [5.092, 3.206, 5.704], [7.708, 7.775, 4.972], [10.967, 0.012, 3.0], [0.334, 3.23, 2.837], [1.708, 9.053, 5.547], [1.514, 4.64, 7.662], [1.856, 9.849, 3.1], [4.033, 0.762, 1.192], [6.235, 5.737, 0.584], [6.465, 9.356, 1.094], [2.262, 9.681, 0.587], [1.76, 2.48, 9.544], [8.817, 1.318, 2.265], [3.083, 10.135, 7.671], [6.474, 5.243, 4.533], [11.032, 3.902, 5.643], [2.462, 3.618, 5.225], [0.33, 6.968, 8.05], [0.897, 0.819, 0.496], [3.828, 7.815, 1.776], [10.626, 0.688, 5.968], [6.451, 3.184, 10.033], [10.255, 6.033, 11.113]], "Ti": [[7.078, 7.157, 8.542], [0.849, 10.398, 1.562], [5.442, 4.855, 10.179], [8.118, 2.419, 1.094], [11.056, 5.424, 6.992], [5.922, 7.166, 5.043]]}}, "structure_relaxed_by_dft": {"cubic_cell_side_angstrom": 11.162, "positions_angstrom": {"Hf": [[1.382, 8.553, 7.426], [3.617, 1.896, 4.93], [1.018, 4.596, 4.218], [8.285, 3.517, 8.944], [9.273, 8.359, 6.043], [0.65, 10.513, 4.611], [9.447, 0.025, 7.738], [0.03, 2.058, 10.356], [5.297, 1.994, 0.388]], "La": [[4.796, 5.037, 2.515], [4.595, 10.086, 2.563], [6.655, 10.26, 9.956], [2.218, 4.873, 9.833], [5.343, 2.104, 7.962], [10.284, 8.146, 9.895], [8.896, 9.97, 2.451], [2.072, 7.461, 3.53], [1.109, 2.31, 7.041], [3.569, 5.29, 6.476], [2.627, 11.1, 9.666], [8.619, 6.022, 3.681], [2.265, 2.541, 1.876], [9.926, 2.037, 4.167]], "Nb": [[6.902, 3.547, 5.378], [6.481, 10.889, 5.434], [3.239, 7.961, 10.964], [4.482, 9.014, 7.381], [6.84, 7.478, 1.068], [10.626, 4.901, 1.272]], "O": [[4.065, 2.822, 3.182], [4.371, 4.34, 8.661], [4.766, 0.273, 4.551], [5.822, 6.618, 6.809], [7.056, 5.351, 9.184], [10.604, 9.398, 7.211], [3.295, 1.681, 6.989], [8.916, 10.145, 9.346], [2.398, 5.038, 2.693], [10.117, 9.18, 4.349], [6.895, 10.2, 3.724], [8.967, 4.247, 1.726], [8.575, 7.588, 1.692], [7.148, 1.533, 5.322], [7.104, 0.985, 0.309], [9.967, 4.36, 8.212], [6.191, 8.717, 8.208], [7.375, 7.778, 10.277], [1.822, 1.055, 4.491], [5.184, 8.961, 5.544], [3.246, 7.545, 7.45], [9.935, 6.437, 5.73], [8.137, 10.203, 6.341], [1.157, 9.274, 9.263], [0.707, 3.754, 0.279], [4.157, 9.162, 9.659], [6.233, 7.141, 2.856], [1.678, 7.005, 10.884], [6.487, 3.062, 1.741], [7.294, 3.817, 7.118], [8.489, 3.778, 4.408], [9.268, 2.775, 10.649], [10.756, 9.315, 0.915], [8.2, 1.615, 8.216], [4.202, 6.404, 10.222], [1.434, 6.157, 5.399], [4.835, 0.884, 9.869], [4.126, 6.646, 4.48], [5.575, 10.943, 7.195], [10.965, 0.975, 8.704], [4.122, 3.723, 0.245], [8.68, 7.461, 7.892], [10.993, 5.972, 2.838], [5.028, 3.229, 5.753], [7.654, 7.732, 4.991], [10.98, 0.03, 2.845], [0.215, 3.269, 2.847], [1.586, 8.968, 5.432], [1.509, 4.623, 7.636], [1.933, 9.768, 2.987], [4.01, 0.79, 1.338], [6.174, 5.721, 0.59], [6.328, 9.344, 1.027], [2.447, 9.723, 0.468], [1.752, 2.482, 9.456], [8.757, 1.31, 2.3], [2.951, 10.105, 7.461], [6.388, 5.212, 4.537], [10.933, 3.835, 5.657], [2.414, 3.591, 5.194], [0.329, 6.9, 8.046], [0.924, 0.806, 0.422], [3.862, 7.755, 1.578], [10.662, 0.6, 5.928], [6.426, 3.155, 10.038], [10.259, 6.001, 11.064]], "Ti": [[7.085, 7.108, 8.497], [0.928, 10.332, 1.451], [5.449, 4.847, 10.123], [8.056, 2.408, 1.113], [10.983, 5.405, 7.018], [5.86, 7.167, 5.072]]}}, "run_times": ["melt and quench on the learned potential PET-MAD-S 1.6 (with VASP's single points, to correct its pressure), 6 runs (98 to 101 atoms): 5,557 to 30,570 s each on 4 vCPUs (AMD EPYC, Intel Xeon).", "r²SCAN+rVV10 relaxation in VASP, 6 runs (98 to 101 atoms): 665 to 4,381 s each on 16 vCPUs (AMD EPYC, Intel Xeon).", "r²SCAN response to a field in VASP, 4 runs (98 to 101 atoms): 2,426 to 5,354 s each on 16 vCPUs (AMD EPYC, Intel Xeon).", "r²SCAN+rVV10 force constants in VASP, 4 runs (98 to 101 atoms): 908 to 4,085 s each on 16 vCPUs (AMD EPYC, Intel Xeon).", "r²SCAN+rVV10 elastic constants in VASP, 6 runs (98 to 101 atoms): 1,183 to 3,007 s each on 16 vCPUs (AMD EPYC, Intel Xeon).", "HSE06 levels in VASP, 4 runs (98 to 101 atoms): 522 to 757 s each on 16 vCPUs (AMD EPYC, Intel Xeon).", "r²SCAN optical spectrum in VASP, 4 runs (98 to 101 atoms): 1,148 to 2,100 s each on 16 vCPUs (AMD EPYC)."]}